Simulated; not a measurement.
{"formula": "Ca2NiPt4Sn3", "space_group": "P-4m2", "property": "orbital make-up of the electronic states", "method": {"name": "r²SCAN, with Löwdin's projections of the states", "program": "our DFT code", "known_error": "In our tests on 61 crystals, our DFT code and VASP agreed within 0.05 eV on a centre and 1 point on a share nine times in ten, but another choice of orbitals often changes a share by 10 to 60% of itself, and typically moves a centre by 0.1 eV, or by 0.3 for an early metal's d and 0.7 for a metal's p."}, "notes": ["Our DFT code projects the states on free atoms' orbitals, made orthogonal by Löwdin's method, and our own script averages over energy, so counts and shares are approximate.", "A shell's centre is the mean energy of the middle 80% of its filled states, over all its element's atoms, and its marks are the means around their 10% and 90% points. Its count includes its share of the bonds, so a formally empty shell has one too.", "Energies are from the Fermi level, and states are counted down to −12 eV, or −17 for Sn 5s and Sn 5p. A shell may have gaps between its marks, so its centre is a mean and needn't be a level. Weight in a distant band can pull a mark far out, and the centre too.", "Densities of states are of both spins, and are converged to about 5%, except beside narrow peaks and in dips. Those at the Fermi level are averaged over about 0.1 eV, so beside a steep edge they take in its tail.", "The rest of the states lies in shells that aren't named, such as most elements' outer s, or in no orbital, as between the atoms. Most metals' empty p shells aren't projected on, so their neighbours' counts and shares take in part of that weight.", "The empty d shell of Ca is projected on for the shares, and not for the counts.", "The d shell of Ca is wide enough to take in part of the neighbours' states, so its weight at the Fermi level can be too high.", "These states are calculated without spin–orbit coupling, which would split Pt 5d and Sn 5p."], "values": {"filled_shells": {"Ni 3d": {"electrons_per_atom": 8.9, "centre_eV": -1.13, "lower_mark_eV": -3.1, "upper_mark_eV": -0.4}, "Pt 5d": {"electrons_per_atom": 9.1, "centre_eV": -3.66, "lower_mark_eV": -5.3, "upper_mark_eV": -2.0}, "Sn 5s": {"electrons_per_atom": 1.5, "centre_eV": -8.13, "lower_mark_eV": -9.8, "upper_mark_eV": -2.2}, "Sn 5p": {"electrons_per_atom": 3.0, "centre_eV": -3.71, "lower_mark_eV": -6.0, "upper_mark_eV": -0.7}}, "states_at_the_fermi_level_per_eV_per_atom": 0.45, "mean_states_per_eV_per_atom_in_ranges_from_the_fermi_level": {"−1.5 to 0 eV": 0.85, "−0.3 to 0 eV": 0.48, "0 to 0.3 eV": 0.51, "0 to 1.5 eV": 0.49}, "shares_at_the_fermi_level_percent": {"Sn 5p": 30, "Pt 5d": 23, "Ni 3d": 22, "Ca 3d": 10, "Sn 5s": 3, "the rest": 12}, "states_at_the_fermi_level_per_eV_per_atom_of_its_element": {"Ca 3d": 0.23, "Ni 3d": 0.99, "Pt 5d": 0.26, "Sn 5s": 0.041, "Sn 5p": 0.45}}, "structure": {"cell": {"a": 4.151, "c": 11.844}, "sites": [["Ca", "2g", 0, 0.5, 0.2277], ["Ni", "1a", 0, 0, 0], ["Pt", "1c", 0.5, 0.5, 0.5], ["Pt", "1d", 0, 0, 0.5], ["Pt", "2g", 0, 0.5, 0.861], ["Sn", "1b", 0.5, 0.5, 0], ["Sn", "2g", 0, 0.5, 0.6412]], "relaxed_in": "r²SCAN", "starting_structure": "a calculated one from the Alexandria database"}, "ground_state": {"method": "r²SCAN", "program": "our DFT code", "energy_above_hull_meV_per_atom": 97, "magnetic_order": "none"}, "notes_on_the_results": {"notes": ["Within 1.5 eV of the Fermi level the density of states, per eV and atom and averaged over about 0.1 eV, is highest (1.34) at −0.90 eV. It stays above half of that from −1.33 to −0.33 eV. Within 1.5 eV of the Fermi level it is lowest (0.35) at the upper end of that range."]}, "run_times": {"this_property": ["Our DFT code, r²SCAN single point with density of states, 2 runs (10 atoms, 243 k-points, 1,536-point k-mesh for the density of states): 66 to 74 s each on 16 vCPUs (Intel Xeon).", "Of these, the runs added for the analysis of the shells (methods run: r²SCAN) used 18 vCPU-minutes.", "Of these, the runs added for the analysis of the Fermi level (methods run: r²SCAN) used 20 vCPU-minutes.", "A calculation may also rest on runs that weren't added for it."]}}